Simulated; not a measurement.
{"formula": "Rb2VTe3", "space_group": "P-1", "property": "Bader charges", "method": {"name": "r²SCAN+rVV10, with Bader's analysis of the density", "program": "our DFT code", "known_error": "In our tests on over 100 crystals, our DFT code's and VASP's mean charges of an element differed by 0.01 e in the median, and by about 0.3 e at most, in perchlorates, where our DFT code's match a calculation with all the electrons."}, "notes": ["Sites are numbered by element in the order of the structure's list, and are given only where an element's atoms differ by 0.05 e or more.", "A Bader charge is not an oxidation state: in a salt it's usually smaller, and in an alloy it also counts how the atoms share the space.", "Our own script averages the atoms' charges, and gives any maximum of the density on a bond between two like atoms of a non-metal or metalloid to those atoms.", "The values leave out spin–orbit coupling.", "The remaining notes are on the crystal's structure and ground state.", "Without a U, the gap in r²SCAN+rVV10 of a compound with moments on an open d shell can be several times too narrow.", "r²SCAN+rVV10 can choose the wrong magnetic order, or give one to a crystal that really has none."], "values": {"mean_charges_e": {"Rb": 0.8, "V": 1.17, "Te": -0.92}, "charges_of_unlike_sites_e": {"Te1": -0.96, "Te2": -0.88, "Te3": -0.93}, "mean_basin_volumes_Å3": {"Rb": 30.4, "V": 13.3, "Te": 54.7}}, "structure": {"cell": {"a": 7.53, "b": 7.856, "c": 9.391, "alpha": 72.86, "beta": 70.05, "gamma": 68.83}, "sites": [["Rb", "2i", 0.0886, 0.1843, 0.1403], ["Rb", "2i", 0.368, 0.5352, 0.3135], ["V", "2i", 0.3724, 0.0499, 0.6728], ["Te", "2i", 0.146, 0.3626, 0.721], ["Te", "2i", 0.2789, 0.9257, 0.4891], ["Te", "2i", 0.3893, 0.8174, 0.9179]], "relaxed_in": "r²SCAN+rVV10", "starting_structure": "a calculated one from the Open Quantum Materials Database"}, "ground_state": {"method": "r²SCAN+rVV10", "program": "our DFT code", "energy_above_hull_meV_per_atom": 27, "magnetic_order": "antiferromagnetic"}, "notes_on_the_results": {"notes": ["The remaining notes are on the crystal's structure and ground state.", "The crystal's relaxation began in space group C2/m with 12 atoms in the primitive cell, and didn't keep that symmetry."]}, "run_times": {"this_property": ["Our DFT code, r²SCAN+rVV10 single point with Bader charges (24 atoms, 48 k-points, spin-polarised): 9.4 min on 16 vCPUs (Intel Xeon)."]}}